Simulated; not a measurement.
{"formula": "Ni31Si12", "space_group": "P321", "property": "relaxed structure and ground state", "method": {"name": "LAK", "program": "VASP 6.6.1", "in_general": "The crystal is relaxed with density functional theory in VASP, a plane-wave PAW code, using LAK, a meta-GGA functional, with spin. DFT starts from a learned potential's guess (PET-MAD or PET-OMat) where that lies near the starting structure, and from the starting structure too where the guess goes far. A few collinear magnetic orders are tried wherever a moment survives, and the relaxation keeps the starting symmetry unless such an order lowers it. All this is at 0 K, for perfectly ordered crystals, without zero-point energy, spin–orbit coupling, a Hubbard U or long-range dispersion forces. VASP gives the energies, forces and stresses, and our own optimiser moves the atoms and the cell, with the stress corrected for the finite cutoff."}, "values": {"volume_Å3_per_atom": 11.07, "density_g_per_cm3": 7.52, "formation_energy_eV_per_atom": -0.347, "band_gap_eV": 0.0, "magnetic_order": "none"}, "structure": {"cell": {"a": 6.674, "c": 12.34}, "sites": [["Ni", "1a", 0, 0, 0], ["Ni", "2c", 0, 0, 0.4031], ["Ni", "2d", "1/3", "2/3", 0.0666], ["Ni", "2d", "1/3", "2/3", 0.5741], ["Ni", "6g", 0.0336, 0.3569, 0.1952], ["Ni", "6g", 0.0359, 0.7019, 0.6987], ["Ni", "6g", 0.0647, 0.6916, 0.9042], ["Ni", "6g", 0.084, 0.4176, 0.4054], ["Si", "2c", 0, 0, 0.2078], ["Si", "2d", "1/3", "2/3", 0.272], ["Si", "2d", "1/3", "2/3", 0.7739], ["Si", "3e", 0.3506, 0, 0], ["Si", "3f", 0.6823, 0, 0.5]], "relaxed_in": "LAK", "starting_structure": "a measured one from the Crystallography Open Database", "before_relaxation": {"space_group": "P321", "cell": {"a": 6.671, "c": 12.288}, "sites": [["Ni", "1a", 0, 0, 0], ["Ni", "2c", 0, 0, 0.4049], ["Ni", "2d", "1/3", "2/3", 0.0667], ["Ni", "2d", "1/3", "2/3", 0.5717], ["Ni", "6g", 0.034, 0.358, 0.1935], ["Ni", "6g", 0.038, 0.702, 0.6983], ["Ni", "6g", 0.064, 0.691, 0.9046], ["Ni", "6g", 0.079, 0.413, 0.4036], ["Si", "2c", 0, 0, 0.213], ["Si", "2d", "1/3", "2/3", 0.274], ["Si", "2d", "1/3", "2/3", 0.775], ["Si", "3e", 0.349, 0, 0], ["Si", "3f", 0.682, 0, 0.5]]}}, "measured": ["Measured at an unlisted temperature: a = 6.671 Å and c = 12.288 Å (Frank and Schubert, Acta Crystallographica B 27, 916, 1971; COD 2106046). The relaxed volume is 0.5% larger. In the measured cell, the relaxed fractional coordinates put every atom within 0.07 Å of its measured place."], "notes_on_the_results": {"notes": ["Relaxed Ni₃₁Si₁₂: space group P321, 43 atoms in the primitive cell, 11.07 Å³ per atom, 7.52 g/cm³", "Neighbours: Ni1 has 5 Si (3 at 2.34 and 2 at 2.56 Å) and 6 Ni at 2.59 Å. Ni2 has 7 Ni (1 at 2.39, 3 at 2.46 and 3 at 2.55 Å) and 4 Si (1 at 2.41 and 3 at 2.43 Å). Ni3 has 4 Si (3 at 2.32 and 1 at 2.53 Å) and 9 Ni (3 at 2.56, 3 at 2.58 and 3 at 2.75 Å). Ni4 has 4 Si (3 at 2.46 and 1 at 2.47 Å) and 9 Ni (3 at 2.56, 3 at 2.61 and 3 at 2.66 Å). Ni5 has 4 Si at 2.24 to 2.42 Å and 8 Ni at 2.46 to 2.73 Å [anticuboctahedron]. Ni6 has 4 Si at 2.31 to 2.49 Å and 9 Ni at 2.46 to 2.85 Å. Ni7 has 4 Si at 2.31 to 2.69 Å and 8 Ni at 2.46 to 2.75 Å. Ni8 has 3 Si (1 at 2.30, 1 at 2.34 and 1 at 2.41 Å) and 10 Ni at 2.52 to 2.88 Å. Si1 has 11 Ni at 2.28 to 2.69 Å. Si2 has 10 Ni at 2.24 to 2.53 Å. Si3 and Si5 have 10 Ni at 2.30 to 2.47 Å. Si4 has 9 Ni at 2.31 to 2.42 Å. The shortest Si–Si distance is 3.47 Å.", "Formation energy: −0.347 eV per atom, from ferromagnetic fcc Ni (space group Fm-3m) and Si (space group Fd-3m).", "Magnetism: no moments. No lower state came from starting with parallel spins.", "Band gap (LAK): none, so it is a metal. The density of states at the Fermi level, averaged over about 0.1 eV, is 0.61 per eV per atom."]}, "run_times": {"this_calculation": ["The learned potential PET-OMat, first guess at the structure, which DFT may not use (43 atoms): 7 s on 4 vCPUs (AMD EPYC).", "VASP, LAK single point, 4 runs (43 atoms): from 25 min (75 k-points, light settings) to 50 min (144 k-points) on 16 vCPUs, summing to 2.9 h.", "The learned potential PET-OMat, finite-difference Hessian to precondition DFT's relaxation (43 atoms): 13 s on 4 vCPUs (AMD EPYC).", "VASP, LAK relaxation (43 atoms, 75 k-points, 6 steps): 48 min on 32 vCPUs (Intel Xeon).", "VASP, LAK single point with band energies (43 atoms, 144 k-points, bands at 38 k-points): 58 min on 32 vCPUs (AMD EPYC).", "Together these used 103 vCPU-hours."]}}